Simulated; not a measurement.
{"formula": "CaHfPd2", "space_group": "P4/mmm", "property": "electric field gradients and quadrupole couplings", "method": {"name": "r²SCAN", "program": "our DFT code", "known_error": "In our tests on 74 crystals, 83 quadrupole couplings of various elements lay typically 10% from the measured ones, and within 25% four times in five, though small ones can be far off."}, "notes": ["The gradients are for atoms at rest. Vzz is the tensor's principal value of largest size. A coupling is the size of eQVzz/h, for the isotope's tabulated quadrupole moment Q (Stone, IAEA, INDC(NDS)-0833, 2021).", "Spin–orbit coupling is left out, which can move the gradients at and beside Hf. In our tests it moved some heavy elements' by next to nothing, and Bi's in Bi₂Se₃ by over half.", "The gradient at Pd is what is left of large parts that cancel. In our repeats of gradients over 0.3 × 10²¹ V/m² that passed our other checks, our DFT code's and VASP's sizes differed by over a quarter at 3 of 36 sites of Pd and 12 of 55 of Pt."], "caution": "Some of these results are doubtful; see the notes after them.", "values": {"sites": {"Ca": {"Vzz_1e21_V_per_m2": -2.98, "asymmetry": 0.0, "Vzz_axis": "along c", "isotope": "43Ca", "quadrupole_coupling_size_MHz": 2.94, "highest_NQR_line_MHz": 0.629}, "Hf": {"Vzz_1e21_V_per_m2": 10.9, "asymmetry": 0.0, "isotope": "177Hf", "quadrupole_coupling_size_MHz": 891, "highest_NQR_line_MHz": 191}, "Pd": {"Vzz_1e21_V_per_m2": -4.72, "asymmetry": 0.0, "isotope": "105Pd", "quadrupole_coupling_size_MHz": 75.4, "highest_NQR_line_MHz": 22.6}}}, "structure": {"cell": {"a": 3.358, "c": 7.178}, "sites": [["Ca", "1a", 0, 0, 0], ["Hf", "1b", 0, 0, 0.5], ["Pd", "2h", 0.5, 0.5, 0.2966]], "relaxed_in": "r²SCAN", "starting_structure": "a calculated one from the Open Quantum Materials Database"}, "ground_state": {"method": "r²SCAN", "program": "our DFT code", "energy_above_hull_meV_per_atom": 0, "magnetic_order": "none"}, "notes_on_the_results": {"notes": ["At Hf and Pd, a coarser mesh of k-points may change the gradient by up to a quarter, or by 0.04 × 10²¹ V/m² where it is small."]}, "run_times": {"this_property": ["Our DFT code, r²SCAN single point with electric field gradients (4 atoms, 12,500 k-points): 23 s on 16 vCPUs (AMD EPYC).", "Our DFT code, r²SCAN single point with electric field gradients (4 atoms, 4,624 k-points): 28 s on 4 vCPUs (AMD EPYC).", "Together these used 8.0 vCPU-minutes."]}}